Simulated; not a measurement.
{"material": "amorphous SiO₂/largely crystalline HfO₂ with an oxide layer of P, at 3.6×10¹⁴ cations/cm²", "family": "thinner and thicker dipole layers between amorphous silica and largely crystalline hafnia", "design": {"dopant": "P", "codopant": null, "share": 50, "cations": 4}, "added_cations_1e14_per_cm2": {"P": 3.63}, "method": "Learned potentials made this structure. NEP89 quenched the two films, and PET-MAD relaxed them, and then, with every mass set to 25 u, melted the middle of the stack at 5000 K, held it at 3200 K for 4.5 ps, cooled it to 1400 K in 9 ps and then to 100 K, and relaxed it. r²SCAN at 500 eV (PAW, Γ point, dipole correction) then relaxed it for up to 12 steps, towards 0.12 eV/Å. Atoms tagged 0 stayed where the potentials put them, and those tagged 2 moved as one body. The undoped stacks' and crystalline oxides' values were calculated beforehand in the DFT code, with the same PAW files. A threshold shift is the vacuum step of a blank, which is the same stack with a layer of HfO₂, less this stack's. In trials with P alone, at eight cations a cell, no chain of bonds joined the silica to the hafnia in 3 of 16 cells. The shift of such a cell is that of two separate faces with the oxide between them, and not of a bonded gate stack. The blank's layer has as many cations as this one. What HSE06 adds to the blank is taken from a blank with eight. No cell was tested for whether bonds still join the silica to the hafnia.", "check_against_measurements": "At this dose the method failed its check. With La, Al and Y, mean shifts from the blank were 0.165 V off, where predicting no shift gives 0.166, though the three came out in the measured order. From the stack with no layer, which wasn't the check's zero, they were 0.05 V off. The measured values were interpolated or scaled from other doses, and the other elements and quantities are unchecked at this one. No measured shift was compared for P.", "limits": "There is no silicon channel, gate metal or fixed charge, and the layer was put at the interface by hand. The potentials have no explicit long-range electrostatics. PET-MAD's energies favour large dipoles more than r²SCAN's do, so it probably exaggerates differences between layers. The slab's free faces can set its gap. The melt's height is fixed by an assumed volume for each oxide, which the added thickness mostly repeats.", "note": "This is one small glass. Its step scatters from glass to glass by 0.6 to 1.2 V, depending on the layer, so only the mean of many is a prediction. A state's shares are as the DFT code divides it among the atoms, and another division would give other shares.", "zero_of_the_shifts": "The blank only adds HfO₂ to HfO₂, which should shift nothing, yet its vacuum step lies 0.21 ± 0.05 V from that of the stack with no layer, for an unknown cause. So the zero of these shifts is unsure by about that much, and those from the blank were mostly more negative than the measured ones.", "threshold_shift_of_all_cells_V": {"mean": -0.43, "standard_error": 0.091, "cells": 123, "mean_from_the_stack_with_no_layer": -0.207}, "r2SCAN": {"vacuum_step_hafnia_less_silica_eV": -1.684, "slab_gap_eV": 4.159, "highest_filled_state_shares": {"O": 0.96, "Si": 0.04, "Hf": 0.0, "P": 0.0}, "lowest_empty_state_shares": {"O": 0.4, "Si": 0.0, "Hf": 0.6, "P": 0.0}, "threshold_shift_V": 1.359, "largest_force_left_eV_per_angstrom": 0.043, "dopants": {"P": {"effective_coordination_number": 3.96, "oxygen_bond_angstrom": 1.541, "share_of_its_oxygens_on_Si": 0.2, "share_of_its_oxygens_on_Hf": 0.73}}, "Si_O_Si_bridges": 45, "oxygens_on_one_Si": 6, "O_O_bonds": 0}, "structure_from_the_learned_potentials": {"cell_angstrom": [10.5, 10.5, 29.0], "elements": "O Si O O O O Si O O O Si O O O Si O O Si O Si O Si O O O Si O Si Si O Si Si O O O O Si O O O O O Si O O O O O Si Si Si Si O O O O O O O O Si O O Si Si Si O O Si O Si O Hf O O O Hf Hf Hf O O O Hf Hf O O O Hf Hf O O Hf O O O O Hf O O Hf Hf Hf O O O O O O Hf O Hf O O O O O Hf O Hf Hf O Hf O Hf O O O O O O Hf O Hf O O O O O Hf Hf O O O O O O O P P P O O O O O O O P", "tags": "10101111011001011011101010001011110111000010000100101010010000010110110022222221112212211212111112211222112221112121212121212121221122121211121111111111111111", "positions_angstrom": [[8.771, 2.513, 13.336], [9.276, 6.598, 9.042], [2.494, 10.443, 11.156], [2.996, 5.014, 5.325], [7.084, 1.913, 11.418], [9.683, 8.392, 11.512], [0.903, 5.436, 12.692], [0.164, 0.052, 10.081], [1.563, 6.036, 7.056], [8.91, 6.102, 10.497], [1.534, 0.928, 10.291], [9.256, 2.443, 7.609], [2.486, 1.594, 9.049], [9.812, 0.236, 12.605], [8.118, 1.306, 7.498], [8.117, 10.113, 10.672], [5.013, 5.884, 12.626], [5.619, 5.34, 8.596], [4.2, 1.578, 11.572], [4.005, 0.209, 10.537], [0.552, 4.188, 13.721], [3.418, 9.474, 7.579], [3.648, 3.692, 13.158], [8.483, 7.932, 8.523], [5.336, 1.896, 14.025], [4.455, 5.193, 6.027], [5.246, 6.572, 5.665], [1.819, 4.564, 6.392], [9.494, 1.17, 13.875], [4.248, 5.209, 7.685], [3.913, 2.083, 13.098], [0.337, 3.523, 10.51], [2.378, 5.99, 13.031], [9.261, 3.316, 10.851], [0.328, 7.123, 8.988], [7.362, 6.923, 12.183], [9.612, 9.962, 11.207], [0.936, 4.844, 11.194], [0.644, 3.569, 8.896], [4.739, 2.2, 7.742], [10.146, 8.079, 6.614], [4.772, 8.794, 7.003], [8.967, 6.99, 11.855], [6.522, 4.073, 8.076], [7.016, 1.912, 6.464], [3.622, 9.763, 9.181], [6.17, 6.789, 8.123], [5.598, 10.397, 10.479], [5.922, 2.996, 6.985], [5.887, 7.631, 6.75], [6.996, 0.703, 10.368], [8.675, 8.676, 7.098], [2.814, 1.263, 13.952], [8.685, 10.321, 7.146], [1.124, 2.25, 11.118], [0.257, 4.085, 6.289], [2.465, 3.141, 6.913], [10.064, 6.346, 12.864], [2.119, 8.528, 7.432], [7.323, 1.287, 8.913], [10.026, 3.853, 7.742], [3.101, 0.407, 6.846], [5.366, 3.873, 5.726], [6.343, 5.668, 11.759], [0.922, 7.451, 7.495], [8.091, 3.048, 11.958], [7.199, 4.36, 12.205], [9.201, 5.213, 8.143], [3.795, 5.29, 13.519], [5.778, 5.44, 10.216], [3.167, 1.871, 7.594], [7.318, 8.254, 6.26], [9.701, 2.458, 22.146], [8.346, 9.462, 23.606], [3.096, 5.958, 23.616], [8.346, 5.958, 23.608], [9.714, 5.957, 22.139], [7.045, 4.206, 23.245], [9.714, 9.459, 22.137], [4.478, 6.033, 20.027], [8.129, 7.002, 15.844], [9.648, 9.755, 19.799], [1.799, 7.708, 23.246], [7.051, 7.709, 23.237], [9.115, 5.33, 19.598], [8.288, 0.722, 21.656], [5.896, 2.46, 23.674], [3.554, 4.215, 19.448], [7.171, 4.538, 19.626], [3.038, 4.201, 21.665], [5.979, 3.837, 15.509], [1.792, 0.71, 23.253], [1.972, 2.781, 19.289], [4.256, 9.525, 20.054], [0.233, 4.704, 17.748], [7.284, 5.182, 17.739], [0.238, 9.348, 18.174], [0.644, 2.458, 23.675], [5.567, 4.206, 21.861], [5.606, 1.695, 18.451], [5.244, 5.294, 16.691], [4.462, 5.959, 22.143], [0.318, 4.206, 21.863], [5.906, 5.964, 23.666], [3.009, 7.639, 17.685], [3.944, 0.73, 17.976], [3.05, 7.71, 21.662], [5.566, 0.712, 21.861], [4.45, 2.46, 22.153], [1.873, 5.573, 19.518], [2.708, 0.703, 19.406], [3.413, 4.894, 17.513], [5.907, 9.457, 23.667], [9.815, 2.408, 20.057], [5.577, 7.71, 21.849], [5.82, 7.322, 16.805], [7.045, 0.711, 23.245], [6.647, 0.224, 19.153], [4.461, 9.46, 22.145], [1.969, 1.561, 15.769], [3.088, 2.461, 23.634], [3.346, 7.886, 19.594], [8.289, 4.199, 21.657], [0.398, 4.05, 19.544], [0.655, 5.962, 23.67], [1.79, 9.298, 19.498], [3.095, 9.461, 23.618], [5.381, 3.936, 18.486], [0.318, 0.713, 21.862], [3.037, 0.722, 21.667], [9.122, 5.948, 17.398], [1.364, 0.484, 17.527], [1.793, 4.206, 23.252], [8.338, 2.46, 23.625], [0.191, 7.355, 17.843], [0.329, 7.709, 21.853], [6.147, 1.578, 16.455], [8.301, 7.711, 21.652], [8.427, 0.855, 19.532], [1.817, 6.123, 17.383], [9.805, 9.328, 16.222], [0.654, 9.456, 23.669], [4.329, 2.306, 20.062], [7.252, 9.368, 16.341], [9.433, 4.594, 15.662], [3.888, 2.524, 15.998], [8.353, 0.46, 14.886], [8.595, 10.229, 16.219], [5.334, 2.44, 15.488], [7.264, 7.829, 16.804], [1.082, 5.838, 15.511], [4.105, 5.646, 15.058], [7.999, 7.752, 18.137], [8.779, 0.631, 17.449], [7.368, 2.665, 19.363], [1.263, 3.394, 15.915], [0.255, 1.276, 14.823], [0.383, 4.476, 15.249]]}, "structure_after_r2SCAN": {"cell_angstrom": [10.5, 10.5, 29.0], "elements": "O Si O O O O Si O O O Si O O O Si O O Si O Si O Si O O O Si O Si Si O Si Si O O O O Si O O O O O Si O O O O O Si Si Si Si O O O O O O O O Si O O Si Si Si O O Si O Si O Hf O O O Hf Hf Hf O O O Hf Hf O O O Hf Hf O O Hf O O O O Hf O O Hf Hf Hf O O O O O O Hf O Hf O O O O O Hf O Hf Hf O Hf O Hf O O O O O O Hf O Hf O O O O O Hf Hf O O O O O O O P P P O O O O O O O P", "tags": "10101111011001011011101010001011110111000010000100101010010000010110110022222221112212211212111112211222112221112121212121212121221122121211121111111111111111", "positions_angstrom": [[8.832, 2.531, 13.26], [9.276, 6.598, 9.042], [2.485, 10.442, 11.145], [2.996, 5.014, 5.325], [7.052, 1.948, 11.405], [9.681, 8.4, 11.474], [0.854, 5.469, 12.61], [0.166, 0.052, 10.031], [1.563, 6.036, 7.056], [8.877, 6.115, 10.487], [1.528, 0.932, 10.282], [9.256, 2.443, 7.609], [2.486, 1.594, 9.049], [9.906, 0.243, 12.563], [8.118, 1.306, 7.498], [8.121, 10.151, 10.703], [4.988, 5.936, 12.557], [5.619, 5.34, 8.596], [4.15, 1.617, 11.492], [3.994, 0.212, 10.521], [0.562, 4.174, 13.597], [3.418, 9.474, 7.579], [3.557, 3.764, 12.964], [8.483, 7.932, 8.523], [5.323, 2.047, 13.86], [4.455, 5.193, 6.027], [5.246, 6.572, 5.665], [1.819, 4.564, 6.392], [9.559, 1.194, 13.813], [4.248, 5.209, 7.685], [3.864, 2.165, 12.995], [0.311, 3.517, 10.492], [2.318, 6.079, 12.887], [9.228, 3.317, 10.786], [0.328, 7.123, 8.988], [7.33, 6.972, 12.151], [9.631, 9.974, 11.177], [0.881, 4.874, 11.119], [0.644, 3.569, 8.896], [4.739, 2.2, 7.742], [10.146, 8.079, 6.614], [4.772, 8.794, 7.003], [8.932, 7.02, 11.831], [6.522, 4.073, 8.076], [7.016, 1.912, 6.464], [3.622, 9.763, 9.181], [6.17, 6.789, 8.123], [5.59, 10.412, 10.49], [5.922, 2.996, 6.985], [5.887, 7.631, 6.75], [6.986, 0.72, 10.375], [8.675, 8.676, 7.098], [2.831, 1.362, 13.949], [8.685, 10.321, 7.146], [1.102, 2.25, 11.112], [0.257, 4.085, 6.289], [2.465, 3.141, 6.913], [10.015, 6.356, 12.837], [2.119, 8.528, 7.432], [7.323, 1.287, 8.913], [10.026, 3.853, 7.742], [3.101, 0.407, 6.846], [5.366, 3.873, 5.726], [6.342, 5.693, 11.737], [0.922, 7.451, 7.495], [8.082, 3.072, 11.924], [7.21, 4.397, 12.195], [9.201, 5.213, 8.143], [3.713, 5.347, 13.354], [5.779, 5.434, 10.205], [3.167, 1.871, 7.594], [7.318, 8.254, 6.26], [9.383, 2.514, 21.91], [8.028, 9.518, 23.37], [2.777, 6.014, 23.38], [8.028, 6.014, 23.372], [9.396, 6.013, 21.903], [6.726, 4.261, 23.009], [9.396, 9.515, 21.902], [4.178, 6.103, 19.814], [7.847, 6.956, 15.604], [9.323, 9.776, 19.658], [1.481, 7.764, 23.01], [6.733, 7.764, 23.002], [8.868, 5.387, 19.42], [7.969, 0.778, 21.42], [5.578, 2.516, 23.438], [3.282, 4.276, 19.234], [6.93, 4.56, 19.441], [2.72, 4.256, 21.429], [6.049, 3.988, 15.322], [1.473, 0.766, 23.017], [1.697, 2.83, 19.087], [3.935, 9.648, 19.764], [-0.029, 4.727, 17.545], [7.064, 5.243, 17.582], [-0.088, 9.368, 18.024], [0.326, 2.514, 23.44], [5.248, 4.262, 21.625], [5.304, 1.775, 18.191], [5.052, 5.32, 16.511], [4.144, 6.014, 21.908], [-0.0, 4.262, 21.627], [5.588, 6.019, 23.43], [2.69, 7.763, 17.468], [3.521, 0.99, 17.553], [2.732, 7.766, 21.426], [5.247, 0.768, 21.626], [4.131, 2.516, 21.917], [1.596, 5.613, 19.31], [2.391, 0.734, 19.151], [3.194, 5.015, 17.346], [5.589, 9.513, 23.432], [9.505, 2.45, 19.821], [5.258, 7.766, 21.614], [5.58, 7.372, 16.62], [6.726, 0.767, 23.009], [6.329, 0.282, 18.857], [4.143, 9.516, 21.91], [2.017, 1.634, 15.772], [2.769, 2.517, 23.398], [3.062, 7.965, 19.366], [7.97, 4.255, 21.421], [0.124, 4.085, 19.34], [0.336, 6.018, 23.434], [1.466, 9.314, 19.348], [2.777, 9.517, 23.382], [5.142, 3.999, 18.311], [-0.0, 0.768, 21.626], [2.718, 0.778, 21.431], [8.893, 5.977, 17.168], [1.057, 0.516, 17.483], [1.475, 4.261, 23.016], [8.02, 2.516, 23.389], [-0.086, 7.361, 17.69], [0.01, 7.765, 21.617], [6.079, 1.69, 16.272], [7.983, 7.766, 21.416], [8.118, 0.879, 19.306], [1.566, 6.189, 17.219], [9.645, 9.232, 15.974], [0.336, 9.512, 23.433], [4.046, 2.325, 19.81], [7.072, 9.359, 16.004], [9.305, 4.545, 15.43], [3.924, 2.849, 15.831], [8.312, 0.5, 14.716], [8.459, 10.158, 15.982], [5.352, 2.624, 15.3], [7.029, 7.846, 16.55], [0.898, 5.868, 15.346], [3.959, 5.668, 14.905], [7.79, 7.828, 17.869], [8.631, 0.46, 17.292], [7.08, 2.687, 19.126], [1.199, 3.441, 15.826], [0.279, 1.268, 14.817], [0.278, 4.462, 15.108]]}, "run_times": ["melt and quench of 2 cells with the learned potential PET-MAD, 64 runs (158 atoms): 2,179 to 6,415 s each on 4 vCPUs (AMD EPYC, Intel Xeon).", "r²SCAN relaxation, 128 runs (158 atoms): 103 to 735 s each on 16 vCPUs (AMD EPYC, Intel Xeon).", "HSE06 single point, 4 runs (158 atoms): 361 to 470 s each on 16 vCPUs (AMD EPYC)."]}